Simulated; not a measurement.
{"material": "amorphous Y₀.₈Mg₀.₂O₁.₄ on GaN", "family": "amorphous insulators on GaN and silicon carbide", "design": {"channel": "GaN", "host": "Y", "guest": "Mg", "share": 0.2, "nitrogen": 0}, "what": "one periodic stack of amorphous Y₀.₈Mg₀.₂O₁.₄ and GaN(0001), with two interfaces", "formula": "Ga120Mg9Y36H18N120O72", "method": "Quenched from the melt with the learned potential PET-MAD, and partly relaxed in r²SCAN with the channel's inner planes held. The barriers use this stack's line-up, HSE06 edges for the channel, and dielectric-dependent PBE0 edges for the vibrating glass. The channel is two mirrored halves, whose backs are capped with hydrogen and face each other across a gap.", "check_against_measurements": {"summary": "Barriers for holes were compared with 18 photoemission values from three groups, mostly of simple oxides on GaN. A change of insulator within one group's values was 0.63 eV off, against 1.03 eV for predicting no change, but among the metal oxides alone it was hardly better than predicting no change. Barriers for electrons failed the same check (1.6 eV off, no better than no change), and oxynitrides, the interface's own dipole and the other properties are unchecked.", "properties": {"barrier for holes": {"bar": "missed, with an error in a change of 0.63 eV, where 0.5 was allowed and predicting no change gives 1.03", "least_change_taken_as_resolved": "0.65 eV"}}, "failed": {"barrier for electrons": "an error in a change of 1.63 eV, against a bar of 0.50 and 1.60 for predicting no change"}}, "known_limit": "Against 12 measured cases on GaN and SiC, ten of this method's conduction edges were within about 0.8 eV, as often high as low. MgO's was about 3 eV too low, and that of an oxide of Al and Ti 1.5 eV too high. So a change in the barrier for electrons between insulators was no better than predicting none.", "caveats": ["By our own rule, a cell is partly crystallised if its cations' strongest Bragg peak is over half a perfect crystal's. Glassy ones have 0.15 to 0.4 of it, and some lie between.", "The hybrid's gaps of these glasses can miss those of real films by about 2 eV either way. Silica's is 9.9 eV against a measured 8.9 (Afanas'ev and Stesmans, 2000), and MgO's barriers on GaN are 2.3 eV for holes and 0.1 for electrons, against a measured 1.2 and 2.8 (Supardan and colleagues, 2019)."], "quench_ps": 13.8, "partly_crystallised": false, "strongest_bragg_peak_of_the_cations": 0.438, "barriers_ev": {"electrons": 1.792, "holes": 0.866}, "r2scan_gap_at_one_k_point_ev": 2.28, "largest_force_left_ev_angstrom": 0.07, "structure_from_learned_potential": {"lattice_angstrom": [[9.567, 5.524, 0.0], [-9.567, 5.524, 0.0], [0.0, 0.0, 47.875]], "sites_fractional": [["Ga", 0.0034, 0.5039, 0.5867], ["Ga", 0.1683, 0.83, 0.5873], ["Ga", 0.9964, 0.999, 0.5851], ["Ga", 0.1654, 0.3351, 0.5785], ["Ga", 0.3381, 0.6722, 0.587], ["Ga", 0.3319, 0.1682, 0.5864], ["Ga", 0.4992, 0.4971, 0.5891], ["Ga", 0.6701, 0.8352, 0.5886], ["Ga", 0.5008, 0.0053, 0.5866], ["Ga", 0.6646, 0.3317, 0.5867], ["Ga", 0.8345, 0.6672, 0.5783], ["Ga", 0.8311, 0.1677, 0.5874], ["N", 0.1694, 0.6666, 0.5723], ["N", 0.3306, 0.0005, 0.573], ["N", 0.1652, 0.167, 0.5721], ["N", 0.3357, 0.502, 0.5733], ["N", 0.5053, 0.8379, 0.5733], ["N", 0.4988, 0.334, 0.5729], ["N", 0.6647, 0.6654, 0.5735], ["N", 0.8316, 0.001, 0.5727], ["N", 0.668, 0.169, 0.5722], ["N", 0.8336, 0.4991, 0.5725], ["N", 0.0024, 0.834, 0.5719], ["N", 0.9984, 0.3348, 0.5723], ["Ga", 0.1674, 0.667, 0.5321], ["Ga", 0.3335, 0.9999, 0.5323], ["Ga", 0.1671, 0.1653, 0.5309], ["Ga", 0.3358, 0.5026, 0.5316], ["Ga", 0.5013, 0.8349, 0.5326], ["Ga", 0.5, 0.3335, 0.5324], ["Ga", 0.6643, 0.6669, 0.5317], ["Ga", 0.8321, 0.0, 0.5322], ["Ga", 0.6665, 0.1664, 0.532], ["Ga", 0.833, 0.4976, 0.5312], ["Ga", 0.0026, 0.835, 0.5309], ["Ga", 0.9975, 0.333, 0.5311], ["N", 0.0, 0.5, 0.5184], ["N", 0.1667, 0.8333, 0.5184], ["N", 0.0, 0.0, 0.5184], ["N", 0.1667, 0.3333, 0.5184], ["N", 0.3333, 0.6667, 0.5184], ["N", 0.3333, 0.1667, 0.5184], ["N", 0.5, 0.5, 0.5184], ["N", 0.6667, 0.8333, 0.5184], ["N", 0.5, 0.0, 0.5184], ["N", 0.6667, 0.3333, 0.5184], ["N", 0.8333, 0.6667, 0.5184], ["N", 0.8333, 0.1667, 0.5184], ["Ga", 0.0, 0.5, 0.4776], ["Ga", 0.1667, 0.8333, 0.4776], ["Ga", 0.0, 0.0, 0.4776], ["Ga", 0.1667, 0.3333, 0.4776], ["Ga", 0.3333, 0.6667, 0.4776], ["Ga", 0.3333, 0.1667, 0.4776], ["Ga", 0.5, 0.5, 0.4776], ["Ga", 0.6667, 0.8333, 0.4776], ["Ga", 0.5, 0.0, 0.4776], ["Ga", 0.6667, 0.3333, 0.4776], ["Ga", 0.8333, 0.6667, 0.4776], ["Ga", 0.8333, 0.1667, 0.4776], ["N", 0.1667, 0.6667, 0.4642], ["N", 0.3333, 1.0, 0.4642], ["N", 0.1667, 0.1667, 0.4642], ["N", 0.3333, 0.5, 0.4642], ["N", 0.5, 0.8333, 0.4642], ["N", 0.5, 0.3333, 0.4642], ["N", 0.6667, 0.6667, 0.4642], ["N", 0.8333, 1.0, 0.4642], ["N", 0.6667, 0.1667, 0.4642], ["N", 0.8333, 0.5, 0.4642], ["N", 0.0, 0.8333, 0.4642], ["N", 1.0, 0.3333, 0.4642], ["Ga", 0.1667, 0.6667, 0.4233], ["Ga", 0.3333, 1.0, 0.4233], ["Ga", 0.1667, 0.1667, 0.4233], ["Ga", 0.3333, 0.5, 0.4233], ["Ga", 0.5, 0.8333, 0.4233], ["Ga", 0.5, 0.3333, 0.4233], ["Ga", 0.6667, 0.6667, 0.4233], ["Ga", 0.8333, 1.0, 0.4233], ["Ga", 0.6667, 0.1667, 0.4233], ["Ga", 0.8333, 0.5, 0.4233], ["Ga", 0.0, 0.8333, 0.4233], ["Ga", 1.0, 0.3333, 0.4233], ["N", 0.0, 0.5, 0.4099], ["N", 0.1667, 0.8333, 0.4099], ["N", 0.0, 0.0, 0.4099], ["N", 0.1667, 0.3333, 0.4099], ["N", 0.3333, 0.6667, 0.4099], ["N", 0.3333, 0.1667, 0.4099], ["N", 0.5, 0.5, 0.4099], ["N", 0.6667, 0.8333, 0.4099], ["N", 0.5, 0.0, 0.4099], ["N", 0.6667, 0.3333, 0.4099], ["N", 0.8333, 0.6667, 0.4099], ["N", 0.8333, 0.1667, 0.4099], ["Ga", 0.0, 0.5, 0.3691], ["Ga", 0.1667, 0.8333, 0.3691], ["Ga", 0.0, 0.0, 0.3691], ["Ga", 0.1667, 0.3333, 0.3691], ["Ga", 0.3333, 0.6667, 0.3691], ["Ga", 0.3333, 0.1667, 0.3691], ["Ga", 0.5, 0.5, 0.3691], ["Ga", 0.6667, 0.8333, 0.3691], ["Ga", 0.5, 0.0, 0.3691], ["Ga", 0.6667, 0.3333, 0.3691], ["Ga", 0.8333, 0.6667, 0.3691], ["Ga", 0.8333, 0.1667, 0.3691], ["N", 0.1667, 0.6667, 0.3557], ["N", 0.3333, 1.0, 0.3557], ["N", 0.1667, 0.1667, 0.3557], ["N", 0.3333, 0.5, 0.3557], ["N", 0.5, 0.8333, 0.3557], ["N", 0.5, 0.3333, 0.3557], ["N", 0.6667, 0.6667, 0.3557], ["N", 0.8333, 1.0, 0.3557], ["N", 0.6667, 0.1667, 0.3557], ["N", 0.8333, 0.5, 0.3557], ["N", 0.0, 0.8333, 0.3557], ["N", 1.0, 0.3333, 0.3557], ["H", 0.3333, 1.0, 0.3344], ["H", 0.1667, 0.1667, 0.3344], ["H", 0.3333, 0.5, 0.3344], ["H", 0.5, 0.8333, 0.3344], ["H", 0.6667, 0.6667, 0.3344], ["H", 0.6667, 0.1667, 0.3344], ["H", 0.8333, 0.5, 0.3344], ["H", 0.0, 0.8333, 0.3344], ["H", 1.0, 0.3333, 0.3344], ["Ga", 0.0046, 0.5006, 0.0007], ["Ga", 0.1694, 0.8309, 0.9993], ["Ga", 0.0016, 0.9958, 0.9987], ["Ga", 0.1699, 0.3355, 0.0002], ["Ga", 0.3422, 0.6679, 0.9958], ["Ga", 0.3322, 0.1631, 0.9986], ["Ga", 0.4955, 0.492, 0.9967], ["Ga", 0.6737, 0.8412, 0.002], ["Ga", 0.5021, 0.9991, 0.9999], ["Ga", 0.668, 0.3307, 0.9973], ["Ga", 0.8314, 0.6658, 0.0091], ["Ga", 0.841, 0.1668, 0.0002], ["N", 0.1745, 0.667, 0.0124], ["N", 0.3333, 0.9981, 0.0131], ["N", 0.166, 0.1648, 0.0129], ["N", 0.339, 0.5033, 0.0126], ["N", 0.5022, 0.8331, 0.0135], ["N", 0.5021, 0.3313, 0.0119], ["N", 0.662, 0.6629, 0.0128], ["N", 0.842, 0.0031, 0.0147], ["N", 0.6714, 0.1675, 0.0125], ["N", 0.8328, 0.4977, 0.0134], ["N", 0.003, 0.8303, 0.0141], ["N", 0.0029, 0.3347, 0.014], ["Ga", 0.1691, 0.6672, 0.0534], ["Ga", 0.3337, 0.0004, 0.0538], ["Ga", 0.1668, 0.1667, 0.0536], ["Ga", 0.3344, 0.5014, 0.0534], ["Ga", 0.4988, 0.8328, 0.0539], ["Ga", 0.5002, 0.3332, 0.0531], ["Ga", 0.6628, 0.6655, 0.0549], ["Ga", 0.8352, 0.0012, 0.0547], ["Ga", 0.6673, 0.1666, 0.0535], ["Ga", 0.8329, 0.4968, 0.055], ["Ga", 0.0031, 0.8358, 0.0552], ["Ga", 0.0006, 0.333, 0.0544], ["N", 0.0, 0.5, 0.0676], ["N", 0.1667, 0.8333, 0.0676], ["N", 0.0, 0.0, 0.0676], ["N", 0.1667, 0.3333, 0.0676], ["N", 0.3333, 0.6667, 0.0676], ["N", 0.3333, 0.1667, 0.0676], ["N", 0.5, 0.5, 0.0676], ["N", 0.6667, 0.8333, 0.0676], ["N", 0.5, 0.0, 0.0676], ["N", 0.6667, 0.3333, 0.0676], ["N", 0.8333, 0.6667, 0.0676], ["N", 0.8333, 0.1667, 0.0676], ["Ga", 0.0, 0.5, 0.1085], ["Ga", 0.1667, 0.8333, 0.1085], ["Ga", 0.0, 0.0, 0.1085], ["Ga", 0.1667, 0.3333, 0.1085], ["Ga", 0.3333, 0.6667, 0.1085], ["Ga", 0.3333, 0.1667, 0.1085], ["Ga", 0.5, 0.5, 0.1085], ["Ga", 0.6667, 0.8333, 0.1085], ["Ga", 0.5, 0.0, 0.1085], ["Ga", 0.6667, 0.3333, 0.1085], ["Ga", 0.8333, 0.6667, 0.1085], ["Ga", 0.8333, 0.1667, 0.1085], ["N", 0.1667, 0.6667, 0.1219], ["N", 0.3333, 1.0, 0.1219], ["N", 0.1667, 0.1667, 0.1219], ["N", 0.3333, 0.5, 0.1219], ["N", 0.5, 0.8333, 0.1219], ["N", 0.5, 0.3333, 0.1219], ["N", 0.6667, 0.6667, 0.1219], ["N", 0.8333, 1.0, 0.1219], ["N", 0.6667, 0.1667, 0.1219], ["N", 0.8333, 0.5, 0.1219], ["N", 0.0, 0.8333, 0.1219], ["N", 1.0, 0.3333, 0.1219], ["Ga", 0.1667, 0.6667, 0.1627], ["Ga", 0.3333, 1.0, 0.1627], ["Ga", 0.1667, 0.1667, 0.1627], ["Ga", 0.3333, 0.5, 0.1627], ["Ga", 0.5, 0.8333, 0.1627], ["Ga", 0.5, 0.3333, 0.1627], ["Ga", 0.6667, 0.6667, 0.1627], ["Ga", 0.8333, 1.0, 0.1627], ["Ga", 0.6667, 0.1667, 0.1627], ["Ga", 0.8333, 0.5, 0.1627], ["Ga", 0.0, 0.8333, 0.1627], ["Ga", 1.0, 0.3333, 0.1627], ["N", 0.0, 0.5, 0.1761], ["N", 0.1667, 0.8333, 0.1761], ["N", 0.0, 0.0, 0.1761], ["N", 0.1667, 0.3333, 0.1761], ["N", 0.3333, 0.6667, 0.1761], ["N", 0.3333, 0.1667, 0.1761], ["N", 0.5, 0.5, 0.1761], ["N", 0.6667, 0.8333, 0.1761], ["N", 0.5, 0.0, 0.1761], ["N", 0.6667, 0.3333, 0.1761], ["N", 0.8333, 0.6667, 0.1761], ["N", 0.8333, 0.1667, 0.1761], ["Ga", 0.0, 0.5, 0.217], ["Ga", 0.1667, 0.8333, 0.217], ["Ga", 0.0, 0.0, 0.217], ["Ga", 0.1667, 0.3333, 0.217], ["Ga", 0.3333, 0.6667, 0.217], ["Ga", 0.3333, 0.1667, 0.217], ["Ga", 0.5, 0.5, 0.217], ["Ga", 0.6667, 0.8333, 0.217], ["Ga", 0.5, 0.0, 0.217], ["Ga", 0.6667, 0.3333, 0.217], ["Ga", 0.8333, 0.6667, 0.217], ["Ga", 0.8333, 0.1667, 0.217], ["N", 0.1667, 0.6667, 0.2304], ["N", 0.3333, 1.0, 0.2304], ["N", 0.1667, 0.1667, 0.2304], ["N", 0.3333, 0.5, 0.2304], ["N", 0.5, 0.8333, 0.2304], ["N", 0.5, 0.3333, 0.2304], ["N", 0.6667, 0.6667, 0.2304], ["N", 0.8333, 1.0, 0.2304], ["N", 0.6667, 0.1667, 0.2304], ["N", 0.8333, 0.5, 0.2304], ["N", 0.0, 0.8333, 0.2304], ["N", 1.0, 0.3333, 0.2304], ["H", 0.3333, 1.0, 0.2517], ["H", 0.1667, 0.1667, 0.2517], ["H", 0.3333, 0.5, 0.2517], ["H", 0.5, 0.8333, 0.2517], ["H", 0.6667, 0.6667, 0.2517], ["H", 0.6667, 0.1667, 0.2517], ["H", 0.8333, 0.5, 0.2517], ["H", 0.0, 0.8333, 0.2517], ["H", 1.0, 0.3333, 0.2517], ["O", 0.6797, 0.332, 0.9587], ["O", 0.7063, 0.4946, 0.8783], ["O", 0.9409, 0.8705, 0.7925], ["Y", 0.2094, 0.6101, 0.7647], ["Mg", 0.1298, 0.1799, 0.8807], ["Y", 0.0006, 0.2461, 0.8273], ["O", 0.1217, 0.4689, 0.8056], ["O", 0.0105, 0.8066, 0.9074], ["Y", 0.6629, 0.6326, 0.659], ["O", 0.9667, 0.1247, 0.732], ["O", 0.1312, 0.8769, 0.6877], ["O", 0.211, 0.0689, 0.7367], ["Mg", 0.4992, 0.9631, 0.7597], ["Mg", 0.8245, 0.6952, 0.8878], ["O", 0.435, 0.4446, 0.8164], ["O", 0.4231, 0.1827, 0.6798], ["O", 0.8415, 0.1798, 0.6251], ["Y", 0.3157, 0.5499, 0.8311], ["Y", 0.6504, 0.5306, 0.835], ["O", 0.498, 0.9998, 0.9617], ["O", 0.1731, 0.4363, 0.7378], ["O", 0.8606, 0.237, 0.9073], ["O", 0.5004, 0.9659, 0.8004], ["O", 0.4346, 0.3818, 0.7488], ["Y", 0.7299, 0.0661, 0.7155], ["O", 0.5209, 0.7644, 0.8401], ["O", 0.3763, 0.2723, 0.9068], ["Mg", 0.3387, 0.8472, 0.9445], ["Mg", 0.4917, 0.1821, 0.6417], ["Y", 0.1519, 0.982, 0.6478], ["O", 0.6616, 0.3275, 0.6244], ["O", 0.208, 0.4508, 0.6635], ["O", 0.8554, 0.2241, 0.683], ["Y", 0.6747, 0.1437, 0.9375], ["O", 0.1585, 0.8206, 0.9601], ["O", 0.3128, 0.9233, 0.9075], ["Y", 0.4258, 0.126, 0.8808], ["Y", 0.8361, 0.3692, 0.6521], ["Y", 0.3287, 0.3489, 0.6578], ["O", 0.5558, 0.0953, 0.7279], ["O", 0.4848, 0.4836, 0.9572], ["O", 0.9884, 0.9487, 0.9616], ["Y", 0.0087, 0.9076, 0.8373], ["Y", 0.6434, 0.1673, 0.8221], ["Mg", 0.2878, 0.3022, 0.9416], ["O", 0.3544, 0.8287, 0.6776], ["O", 0.8643, 0.3326, 0.8405], ["O", 0.9885, 0.7083, 0.852], ["O", 0.7397, 0.6349, 0.9277], ["Y", 0.8978, 0.0236, 0.7742], ["O", 0.4953, 0.4942, 0.627], ["O", 0.3128, 0.1593, 0.9609], ["O", 0.398, 0.6445, 0.7854], ["Y", 0.0238, 0.3623, 0.9368], ["Y", 0.1829, 0.6483, 0.653], ["O", 0.5622, 0.0335, 0.8579], ["O", 0.9902, 0.504, 0.9629], ["Y", 0.1439, 0.7424, 0.8836], ["O", 0.7038, 0.9021, 0.9103], ["O", 0.8595, 0.8035, 0.6785], ["O", 0.9532, 0.0663, 0.8565], ["O", 0.5012, 0.0259, 0.6246], ["Y", 0.7214, 0.9326, 0.8661], ["Y", 0.9975, 0.5629, 0.8213], ["O", 0.7942, 0.0649, 0.8099], ["Y", 0.0672, 0.364, 0.6974], ["Y", 0.9164, 0.65, 0.7008], ["Y", 0.5606, 0.3703, 0.7123], ["Y", 0.5176, 0.871, 0.6486], ["O", 0.1812, 0.3637, 0.9626], ["O", 0.2166, 0.0048, 0.809], ["O", 0.2112, 0.0704, 0.8635], ["O", 0.683, 0.9349, 0.6803], ["Y", 0.8275, 0.6385, 0.7704], ["Y", 0.2103, 0.2628, 0.7509], ["Y", 0.1499, 0.8988, 0.77], ["O", 0.9595, 0.8003, 0.7382], ["O", 0.6178, 0.2406, 0.9045], ["O", 0.4937, 0.4867, 0.6859], ["Y", 0.1618, 0.0033, 0.9321], ["O", 0.7596, 0.5105, 0.7324], ["O", 0.0503, 0.6659, 0.7804], ["O", 0.5109, 0.2504, 0.8389], ["O", 0.7459, 0.4973, 0.6731], ["O", 0.7729, 0.7676, 0.8546], ["O", 0.3759, 0.6977, 0.957], ["O", 0.0841, 0.1545, 0.9204], ["O", 0.6612, 0.66, 0.7897], ["Y", 0.3025, 0.2144, 0.8258], ["O", 0.683, 0.8315, 0.627], ["O", 0.2375, 0.6985, 0.8462], ["O", 0.3011, 0.8401, 0.7481], ["O", 0.6758, 0.9403, 0.7563], ["O", 0.1558, 0.8147, 0.6251], ["Mg", 0.4172, 0.8682, 0.8368], ["O", 0.3557, 0.6917, 0.6244], ["Y", 0.0195, 0.9739, 0.7089], ["Y", 0.5866, 0.4042, 0.9253], ["Mg", 0.4795, 0.5187, 0.778], ["Y", 0.9474, 0.6565, 0.9421], ["O", 0.9945, 0.9897, 0.6226], ["Y", 0.6052, 0.821, 0.7979], ["Y", 0.3423, 0.9745, 0.7069], ["O", 0.097, 0.1392, 0.6736], ["O", 0.107, 0.1926, 0.7917], ["O", 0.3218, 0.1739, 0.625], ["O", 0.0068, 0.5458, 0.9067], ["O", 0.861, 0.1703, 0.9614], ["O", 0.0166, 0.5287, 0.6855], ["Mg", 0.8756, 0.0117, 0.9399], ["Y", 0.8204, 0.3751, 0.8829], ["O", 0.7056, 0.8663, 0.9649], ["Y", 0.8702, 0.0389, 0.6522], ["Y", 0.5795, 0.7126, 0.9384], ["O", 0.0021, 0.5058, 0.6244], ["O", 0.782, 0.4954, 0.8076], ["O", 0.199, 0.3329, 0.8514]]}, "structure_after_r2scan": {"lattice_angstrom": [[9.567, 5.524, 0.0], [-9.567, 5.524, 0.0], [0.0, 0.0, 47.875]], "sites_fractional": [["Ga", 0.0032, 0.5029, 0.5867], ["Ga", 0.1677, 0.8297, 0.5878], ["Ga", 0.9954, 0.998, 0.5858], ["Ga", 0.1649, 0.3343, 0.5791], ["Ga", 0.3367, 0.6708, 0.5872], ["Ga", 0.3309, 0.1674, 0.5864], ["Ga", 0.4984, 0.4961, 0.5895], ["Ga", 0.6691, 0.8344, 0.589], ["Ga", 0.5, 0.0041, 0.5867], ["Ga", 0.6634, 0.33, 0.587], ["Ga", 0.8343, 0.6666, 0.5792], ["Ga", 0.8305, 0.1665, 0.5876], ["N", 0.1689, 0.6666, 0.5725], ["N", 0.3303, 1.0, 0.573], ["N", 0.1639, 0.1659, 0.5723], ["N", 0.3354, 0.5014, 0.5734], ["N", 0.5043, 0.8369, 0.5735], ["N", 0.4983, 0.3336, 0.573], ["N", 0.6643, 0.6648, 0.5739], ["N", 0.831, 0.9999, 0.5729], ["N", 0.6673, 0.1677, 0.5723], ["N", 0.8327, 0.4981, 0.5728], ["N", 0.0019, 0.8336, 0.5723], ["N", 0.9977, 0.3337, 0.5724], ["Ga", 0.1675, 0.6672, 0.5323], ["Ga", 0.3334, 0.9998, 0.5325], ["Ga", 0.1668, 0.1652, 0.5312], ["Ga", 0.3357, 0.5024, 0.5319], ["Ga", 0.5012, 0.8348, 0.5328], ["Ga", 0.5, 0.3336, 0.5326], ["Ga", 0.6643, 0.6669, 0.5321], ["Ga", 0.8321, 1.0, 0.5325], ["Ga", 0.6664, 0.1662, 0.5322], ["Ga", 0.8329, 0.4977, 0.5315], ["Ga", 0.0025, 0.8349, 0.5313], ["Ga", 0.9975, 0.3329, 0.5314], ["N", 0.0, 0.5, 0.5184], ["N", 0.1667, 0.8333, 0.5184], ["N", 0.0, 0.0, 0.5184], ["N", 0.1667, 0.3333, 0.5184], ["N", 0.3333, 0.6667, 0.5184], ["N", 0.3333, 0.1667, 0.5184], ["N", 0.5, 0.5, 0.5184], ["N", 0.6667, 0.8333, 0.5184], ["N", 0.5, 0.0, 0.5184], ["N", 0.6667, 0.3333, 0.5184], ["N", 0.8333, 0.6667, 0.5184], ["N", 0.8333, 0.1667, 0.5184], ["Ga", 0.0, 0.5, 0.4776], ["Ga", 0.1667, 0.8333, 0.4776], ["Ga", 0.0, 0.0, 0.4776], ["Ga", 0.1667, 0.3333, 0.4776], ["Ga", 0.3333, 0.6667, 0.4776], ["Ga", 0.3333, 0.1667, 0.4776], ["Ga", 0.5, 0.5, 0.4776], ["Ga", 0.6667, 0.8333, 0.4776], ["Ga", 0.5, 0.0, 0.4776], ["Ga", 0.6667, 0.3333, 0.4776], ["Ga", 0.8333, 0.6667, 0.4776], ["Ga", 0.8333, 0.1667, 0.4776], ["N", 0.1667, 0.6667, 0.4642], ["N", 0.3333, 1.0, 0.4642], ["N", 0.1667, 0.1667, 0.4642], ["N", 0.3333, 0.5, 0.4642], ["N", 0.5, 0.8333, 0.4642], ["N", 0.5, 0.3333, 0.4642], ["N", 0.6667, 0.6667, 0.4642], ["N", 0.8333, 1.0, 0.4642], ["N", 0.6667, 0.1667, 0.4642], ["N", 0.8333, 0.5, 0.4642], ["N", 0.0, 0.8333, 0.4642], ["N", 1.0, 0.3333, 0.4642], ["Ga", 0.1667, 0.6667, 0.4233], ["Ga", 0.3333, 1.0, 0.4233], ["Ga", 0.1667, 0.1667, 0.4233], ["Ga", 0.3333, 0.5, 0.4233], ["Ga", 0.5, 0.8333, 0.4233], ["Ga", 0.5, 0.3333, 0.4233], ["Ga", 0.6667, 0.6667, 0.4233], ["Ga", 0.8333, 1.0, 0.4233], ["Ga", 0.6667, 0.1667, 0.4233], ["Ga", 0.8333, 0.5, 0.4233], ["Ga", 0.0, 0.8333, 0.4233], ["Ga", 1.0, 0.3333, 0.4233], ["N", 0.0, 0.5, 0.4099], ["N", 0.1667, 0.8333, 0.4099], ["N", 0.0, 0.0, 0.4099], ["N", 0.1667, 0.3333, 0.4099], ["N", 0.3333, 0.6667, 0.4099], ["N", 0.3333, 0.1667, 0.4099], ["N", 0.5, 0.5, 0.4099], ["N", 0.6667, 0.8333, 0.4099], ["N", 0.5, 0.0, 0.4099], ["N", 0.6667, 0.3333, 0.4099], ["N", 0.8333, 0.6667, 0.4099], ["N", 0.8333, 0.1667, 0.4099], ["Ga", 0.0, 0.5, 0.3691], ["Ga", 0.1667, 0.8333, 0.3691], ["Ga", 0.0, 0.0, 0.3691], ["Ga", 0.1667, 0.3333, 0.3691], ["Ga", 0.3333, 0.6667, 0.3691], ["Ga", 0.3333, 0.1667, 0.3691], ["Ga", 0.5, 0.5, 0.3691], ["Ga", 0.6667, 0.8333, 0.3691], ["Ga", 0.5, 0.0, 0.3691], ["Ga", 0.6667, 0.3333, 0.3691], ["Ga", 0.8333, 0.6667, 0.3691], ["Ga", 0.8333, 0.1667, 0.3691], ["N", 0.1667, 0.6667, 0.3557], ["N", 0.3333, 1.0, 0.3557], ["N", 0.1667, 0.1667, 0.3557], ["N", 0.3333, 0.5, 0.3557], ["N", 0.5, 0.8333, 0.3557], ["N", 0.5, 0.3333, 0.3557], ["N", 0.6667, 0.6667, 0.3557], ["N", 0.8333, 1.0, 0.3557], ["N", 0.6667, 0.1667, 0.3557], ["N", 0.8333, 0.5, 0.3557], ["N", 0.0, 0.8333, 0.3557], ["N", 1.0, 0.3333, 0.3557], ["H", 0.3333, 1.0, 0.3344], ["H", 0.1667, 0.1667, 0.3344], ["H", 0.3333, 0.5, 0.3344], ["H", 0.5, 0.8333, 0.3344], ["H", 0.6667, 0.6667, 0.3344], ["H", 0.6667, 0.1667, 0.3344], ["H", 0.8333, 0.5, 0.3344], ["H", 0.0, 0.8333, 0.3344], ["H", 1.0, 0.3333, 0.3344], ["Ga", 0.0033, 0.4987, 0.0004], ["Ga", 0.1658, 0.8295, 0.9995], ["Ga", 0.0003, 0.997, 0.999], ["Ga", 0.1676, 0.3354, 0.0003], ["Ga", 0.3394, 0.6673, 0.9963], ["Ga", 0.3293, 0.1618, 0.9987], ["Ga", 0.4919, 0.4909, 0.997], ["Ga", 0.6714, 0.8438, 0.0012], ["Ga", 0.4984, 0.9983, 0.0001], ["Ga", 0.6665, 0.3337, 0.9985], ["Ga", 0.83, 0.6679, 0.008], ["Ga", 0.8404, 0.1672, 0.0003], ["N", 0.1719, 0.666, 0.0124], ["N", 0.3304, 0.9971, 0.0133], ["N", 0.1647, 0.1654, 0.0132], ["N", 0.3365, 0.5029, 0.0129], ["N", 0.5001, 0.8334, 0.0136], ["N", 0.499, 0.3309, 0.0122], ["N", 0.6602, 0.6647, 0.012], ["N", 0.8396, 0.0026, 0.0146], ["N", 0.6697, 0.1678, 0.0123], ["N", 0.833, 0.5004, 0.0133], ["N", 0.0014, 0.8313, 0.0143], ["N", 0.0012, 0.3342, 0.0144], ["Ga", 0.1687, 0.6669, 0.0533], ["Ga", 0.3332, 0.0002, 0.0538], ["Ga", 0.1665, 0.1668, 0.0536], ["Ga", 0.3338, 0.5013, 0.0534], ["Ga", 0.4986, 0.8328, 0.0539], ["Ga", 0.4994, 0.3329, 0.0532], ["Ga", 0.6626, 0.6658, 0.0544], ["Ga", 0.8349, 0.0011, 0.0545], ["Ga", 0.667, 0.1664, 0.0535], ["Ga", 0.8333, 0.4978, 0.0547], ["Ga", 0.0027, 0.8356, 0.0551], ["Ga", 0.0005, 0.333, 0.0544], ["N", 0.0, 0.5, 0.0676], ["N", 0.1667, 0.8333, 0.0676], ["N", 0.0, 0.0, 0.0676], ["N", 0.1667, 0.3333, 0.0676], ["N", 0.3333, 0.6667, 0.0676], ["N", 0.3333, 0.1667, 0.0676], ["N", 0.5, 0.5, 0.0676], ["N", 0.6667, 0.8333, 0.0676], ["N", 0.5, 0.0, 0.0676], ["N", 0.6667, 0.3333, 0.0676], ["N", 0.8333, 0.6667, 0.0676], ["N", 0.8333, 0.1667, 0.0676], ["Ga", 0.0, 0.5, 0.1085], ["Ga", 0.1667, 0.8333, 0.1085], ["Ga", 0.0, 0.0, 0.1085], ["Ga", 0.1667, 0.3333, 0.1085], ["Ga", 0.3333, 0.6667, 0.1085], ["Ga", 0.3333, 0.1667, 0.1085], ["Ga", 0.5, 0.5, 0.1085], ["Ga", 0.6667, 0.8333, 0.1085], ["Ga", 0.5, 0.0, 0.1085], ["Ga", 0.6667, 0.3333, 0.1085], ["Ga", 0.8333, 0.6667, 0.1085], ["Ga", 0.8333, 0.1667, 0.1085], ["N", 0.1667, 0.6667, 0.1219], ["N", 0.3333, 1.0, 0.1219], ["N", 0.1667, 0.1667, 0.1219], ["N", 0.3333, 0.5, 0.1219], ["N", 0.5, 0.8333, 0.1219], ["N", 0.5, 0.3333, 0.1219], ["N", 0.6667, 0.6667, 0.1219], ["N", 0.8333, 1.0, 0.1219], ["N", 0.6667, 0.1667, 0.1219], ["N", 0.8333, 0.5, 0.1219], ["N", 0.0, 0.8333, 0.1219], ["N", 1.0, 0.3333, 0.1219], ["Ga", 0.1667, 0.6667, 0.1627], ["Ga", 0.3333, 1.0, 0.1627], ["Ga", 0.1667, 0.1667, 0.1627], ["Ga", 0.3333, 0.5, 0.1627], ["Ga", 0.5, 0.8333, 0.1627], ["Ga", 0.5, 0.3333, 0.1627], ["Ga", 0.6667, 0.6667, 0.1627], ["Ga", 0.8333, 1.0, 0.1627], ["Ga", 0.6667, 0.1667, 0.1627], ["Ga", 0.8333, 0.5, 0.1627], ["Ga", 0.0, 0.8333, 0.1627], ["Ga", 1.0, 0.3333, 0.1627], ["N", 0.0, 0.5, 0.1761], ["N", 0.1667, 0.8333, 0.1761], ["N", 0.0, 0.0, 0.1761], ["N", 0.1667, 0.3333, 0.1761], ["N", 0.3333, 0.6667, 0.1761], ["N", 0.3333, 0.1667, 0.1761], ["N", 0.5, 0.5, 0.1761], ["N", 0.6667, 0.8333, 0.1761], ["N", 0.5, 0.0, 0.1761], ["N", 0.6667, 0.3333, 0.1761], ["N", 0.8333, 0.6667, 0.1761], ["N", 0.8333, 0.1667, 0.1761], ["Ga", 0.0, 0.5, 0.217], ["Ga", 0.1667, 0.8333, 0.217], ["Ga", 0.0, 0.0, 0.217], ["Ga", 0.1667, 0.3333, 0.217], ["Ga", 0.3333, 0.6667, 0.217], ["Ga", 0.3333, 0.1667, 0.217], ["Ga", 0.5, 0.5, 0.217], ["Ga", 0.6667, 0.8333, 0.217], ["Ga", 0.5, 0.0, 0.217], ["Ga", 0.6667, 0.3333, 0.217], ["Ga", 0.8333, 0.6667, 0.217], ["Ga", 0.8333, 0.1667, 0.217], ["N", 0.1667, 0.6667, 0.2304], ["N", 0.3333, 1.0, 0.2304], ["N", 0.1667, 0.1667, 0.2304], ["N", 0.3333, 0.5, 0.2304], ["N", 0.5, 0.8333, 0.2304], ["N", 0.5, 0.3333, 0.2304], ["N", 0.6667, 0.6667, 0.2304], ["N", 0.8333, 1.0, 0.2304], ["N", 0.6667, 0.1667, 0.2304], ["N", 0.8333, 0.5, 0.2304], ["N", 0.0, 0.8333, 0.2304], ["N", 1.0, 0.3333, 0.2304], ["H", 0.3333, 1.0, 0.2517], ["H", 0.1667, 0.1667, 0.2517], ["H", 0.3333, 0.5, 0.2517], ["H", 0.5, 0.8333, 0.2517], ["H", 0.6667, 0.6667, 0.2517], ["H", 0.6667, 0.1667, 0.2517], ["H", 0.8333, 0.5, 0.2517], ["H", 0.0, 0.8333, 0.2517], ["H", 1.0, 0.3333, 0.2517], ["O", 0.6758, 0.3397, 0.96], ["O", 0.704, 0.5081, 0.882], ["O", 0.9405, 0.8615, 0.7924], ["Y", 0.1999, 0.6019, 0.764], ["Mg", 0.1303, 0.1768, 0.8807], ["Y", 0.9932, 0.2385, 0.8273], ["O", 0.1131, 0.4617, 0.8059], ["O", 0.9997, 0.7981, 0.9082], ["Y", 0.6582, 0.6272, 0.6601], ["O", 0.949, 0.1101, 0.7331], ["O", 0.1197, 0.8671, 0.6878], ["O", 0.2001, 0.0628, 0.7366], ["Mg", 0.4891, 0.9761, 0.7607], ["Mg", 0.802, 0.7195, 0.8943], ["O", 0.4437, 0.4474, 0.8179], ["O", 0.403, 0.1634, 0.679], ["O", 0.8409, 0.178, 0.6253], ["Y", 0.3088, 0.5411, 0.831], ["Y", 0.6585, 0.5504, 0.8375], ["O", 0.4897, 0.9994, 0.962], ["O", 0.1617, 0.4252, 0.7379], ["O", 0.8415, 0.2254, 0.9078], ["O", 0.4842, 0.958, 0.8021], ["O", 0.4198, 0.364, 0.7519], ["Y", 0.7221, 0.0711, 0.7161], ["O", 0.5213, 0.755, 0.8396], ["O", 0.3674, 0.27, 0.9072], ["Mg", 0.3319, 0.8432, 0.9448], ["Mg", 0.486, 0.1761, 0.6415], ["Y", 0.1511, 0.9831, 0.6486], ["O", 0.6568, 0.3198, 0.6246], ["O", 0.2104, 0.4501, 0.664], ["O", 0.8503, 0.2239, 0.6836], ["Y", 0.6705, 0.1561, 0.9407], ["O", 0.1493, 0.8129, 0.9605], ["O", 0.3015, 0.9143, 0.9083], ["Y", 0.4188, 0.1165, 0.8825], ["Y", 0.8358, 0.3689, 0.6517], ["Y", 0.328, 0.3449, 0.6581], ["O", 0.5462, 0.1111, 0.7283], ["O", 0.4738, 0.4781, 0.9579], ["O", 0.9821, 0.95, 0.9622], ["Y", 0.0122, 0.9088, 0.8366], ["Y", 0.6347, 0.1535, 0.8243], ["Mg", 0.2795, 0.2952, 0.942], ["O", 0.3492, 0.8223, 0.6781], ["O", 0.8535, 0.3246, 0.8408], ["O", 0.0044, 0.7156, 0.8487], ["O", 0.7369, 0.6295, 0.9342], ["Y", 0.8794, 0.0041, 0.7749], ["O", 0.4929, 0.4926, 0.6274], ["O", 0.3037, 0.1517, 0.9613], ["O", 0.3824, 0.6288, 0.7856], ["Y", 0.0191, 0.3506, 0.9351], ["Y", 0.1789, 0.6453, 0.6534], ["O", 0.5584, 0.0214, 0.8604], ["O", 0.9876, 0.4913, 0.9627], ["Y", 0.133, 0.7343, 0.8833], ["O", 0.7205, 0.8537, 0.9068], ["O", 0.8481, 0.804, 0.6796], ["O", 0.9542, 0.0654, 0.8571], ["O", 0.4967, 0.0203, 0.6247], ["Y", 0.7243, 0.9277, 0.8637], ["Y", 0.9882, 0.5555, 0.8204], ["O", 0.7783, 0.0438, 0.8128], ["Y", 0.0646, 0.3581, 0.6968], ["Y", 0.9117, 0.6463, 0.7], ["Y", 0.5405, 0.3439, 0.7169], ["Y", 0.5123, 0.8663, 0.6489], ["O", 0.1738, 0.3581, 0.9629], ["O", 0.2177, 0.0173, 0.8071], ["O", 0.2104, 0.0649, 0.8641], ["O", 0.675, 0.9393, 0.6812], ["Y", 0.8197, 0.634, 0.7696], ["Y", 0.1921, 0.2502, 0.752], ["Y", 0.1423, 0.8943, 0.7697], ["O", 0.9514, 0.7937, 0.738], ["O", 0.6085, 0.2406, 0.9062], ["O", 0.4933, 0.4672, 0.687], ["Y", 0.1501, 0.9939, 0.9324], ["O", 0.7456, 0.5007, 0.7312], ["O", 0.0431, 0.6578, 0.7795], ["O", 0.5094, 0.2385, 0.8422], ["O", 0.7642, 0.5143, 0.6682], ["O", 0.7828, 0.77, 0.8538], ["O", 0.3737, 0.6968, 0.9578], ["O", 0.0765, 0.1538, 0.9204], ["O", 0.6575, 0.6724, 0.7849], ["Y", 0.3114, 0.2165, 0.8272], ["O", 0.68, 0.8318, 0.6274], ["O", 0.2405, 0.6862, 0.8496], ["O", 0.2972, 0.8392, 0.7483], ["O", 0.6609, 0.9512, 0.7571], ["O", 0.1549, 0.8162, 0.6255], ["Mg", 0.4144, 0.8563, 0.8397], ["O", 0.3511, 0.6883, 0.6246], ["Y", 0.0074, 0.9676, 0.7091], ["Y", 0.5784, 0.4044, 0.9254], ["Mg", 0.4758, 0.5131, 0.7787], ["Y", 0.9412, 0.6397, 0.9415], ["O", 0.9924, 0.9889, 0.6233], ["Y", 0.583, 0.8155, 0.796], ["Y", 0.3304, 0.9652, 0.7066], ["O", 0.0895, 0.1368, 0.6745], ["O", 0.0795, 0.1783, 0.7912], ["O", 0.3185, 0.1725, 0.6248], ["O", 0.9974, 0.5331, 0.906], ["O", 0.8578, 0.1693, 0.9616], ["O", 0.0149, 0.5244, 0.686], ["Mg", 0.8694, 0.0069, 0.9394], ["Y", 0.8058, 0.3684, 0.8829], ["O", 0.6945, 0.8754, 0.9638], ["Y", 0.8632, 0.0341, 0.6528], ["Y", 0.5751, 0.7053, 0.9396], ["O", 0.0035, 0.5036, 0.6243], ["O", 0.7762, 0.5039, 0.8087], ["O", 0.1963, 0.3257, 0.8505]]}, "definitions": "The barrier for holes is the channel's valence edge less the insulator's, and that for electrons is the insulator's conduction edge less the channel's. By our own rule, the glass's valence edge passes over one filled level for every 20 anions, which in oxides usually puts it 0.2 to 0.7 eV under the highest, and with nitrogen can put it further. Its conduction edge passes over up to as many empty levels that are spread over fewer than ten atoms.", "run_times": ["r²SCAN and HSE06 on the channel's crystal (4 atoms): 11 s on 16 vCPUs (Intel Xeon).", "melt, quench and vibrations of the glass with PET-MAD, 6 runs (108 atoms): 1,664 to 1,764 s each on 4 vCPUs (AMD EPYC).", "r²SCAN relaxation of the glass in the DFT code, 6 runs (108 atoms): 193 to 602 s each on 16 vCPUs (AMD EPYC, Intel Xeon).", "levels of the glass in the DFT code, once with HSE06 and twice with dielectric-dependent PBE0, 6 runs (108 atoms): 225 to 496 s each on 16 vCPUs (AMD EPYC, Intel Xeon).", "melt and quench of the insulator on the channel with PET-MAD, 10 runs (285 atoms): 675 to 1,600 s each on 16 vCPUs (AMD EPYC, Intel Xeon).", "r²SCAN relaxation of the stack in the DFT code, 10 runs (375 atoms): 264 to 811 s each on 16 vCPUs (AMD EPYC, Intel Xeon)."]}